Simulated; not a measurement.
{"formula": "Ti2Ru3As2", "space_group": "R3m", "property": "refractive index and optical absorption", "method": {"name": "r²SCAN by independent particles, moved to HSE06's gap, without excitons, local fields, phonons or spin–orbit coupling", "program": "dft", "known_error": "In our tests on 54 crystals with direct gaps over 1.2 eV, it missed the refractive index measured below the gap by 3% on average, while Abbe numbers were about a quarter too high, and absorption near the edge was often only half the measured."}, "notes": ["The onsets share the error of HSE06's gap. In our tests on 13 compounds of Ru, Rh or Os without moments, to which it gave under 2.3 eV, HSE06's gap was always wider than the measured one, by 0.35 eV on average."], "caution": "Some of these results are doubtful; see the notes after them.", "values": {"refractive_index_at_long_wavelengths": 4.9, "electronic_permittivity": 24.0, "refractive_index_at_589_nm": 6.56, "refractive_index_at_589_nm_by_polarisation": {"across c": 6.7, "along c": 6.26}, "birefringence_at_long_wavelengths": 0.048, "birefringence_at_589_nm": 0.439, "abbe_number": null, "onset_of_direct_absorption_at_1_per_μm_eV": 1.04, "onset_above_band_gap_eV": 0.15, "onset_of_direct_absorption_at_10_per_μm_eV": 1.66, "direct_absorption_at_589_nm_per_μm": 51, "efficiency_of_an_ideal_solar_cell_0.5_μm_thick_by_direct_absorption_percent": 25.7}, "structure": {"cell": {"a": 4.211, "c": 20.565}, "sites": [["Ti", "3a", 0, 0, 0], ["Ti", "3a", 0, 0, 0.4889], ["Ru", "3a", 0, 0, 0.1227], ["Ru", "3a", 0, 0, 0.6173], ["Ru", "3a", 0, 0, 0.8719], ["As", "3a", 0, 0, 0.2523], ["As", "3a", 0, 0, 0.7403]], "relaxed_in": "r²SCAN", "starting_structure": "a calculated one from the Open Quantum Materials Database"}, "ground_state": {"method": "r²SCAN", "program": "dft", "energy_above_hull_meV_per_atom": 29, "magnetic_order": "none"}, "notes_on_the_results": {"notes": ["Every transition is moved up by 0.31 eV, which makes the least direct gap 0.89 eV, as in HSE06. That is also its band gap.", "The transition across r²SCAN's least direct gap, at Γ, is weak: its Kane energy 2|p|²/m is 0.40 eV, as a mean over polarisations (0.60 across c and 0.00 along c). That is summed over the 2 transitions within about 0.03 eV of the lowest. The first transition at that point whose mean Kane energy is 1 eV or more lies 0.51 eV higher.", "Some polarisation reaches 1 per μm at 1.01 eV, and at 1.24 eV all of them do, a spread of 0.23 eV. By axis, it is first reached at 1.01 eV across c and 1.24 eV along c.", "Up to 8 eV, the mean ε₂, smoothed, has a peak of 32 at 2.8 eV.", "Light of 589 nm lies above the direct gap, so the index there is the real part of a complex one, which we haven't tested and which can change fast with the wavelength. The mean index doesn't rise from 656 nm to 486, where it is 6.53 and 5.43, so it has no Abbe number.", "Sunlight (AM1.5G) offers 52.1 mA/cm² above the band gap of 0.89 eV, of which a film 500 nm thick on a mirror, with no reflection at its front, absorbs 46.3. With only the radiative loss of a perfect absorber with that gap, a film's efficiency would be 25.7%.", "Spin–orbit coupling, which is left out, narrows the band gap by 0.05 eV, and may move the onsets by as much.", "The remaining notes are on the crystal's structure and ground state.", "At its size, the gap in r²SCAN is typically 20 to 40% too narrow, by our tests, and can be under half the real one."]}, "run_times": {"this_property": ["HSE06 single point with band energies (7 atoms, 196 k-points, bands at 3 k-points): 36 s on 16 vCPUs (AMD EPYC).", "r²SCAN single point with independent-particle optics, 2 runs (7 atoms, 338 k-points): 28 s (1 k-point for the optics, 35 empty bands) and 10 min (48 empty bands) on 4 vCPUs (AMD EPYC).", "Together these used 52 vCPU-minutes."]}}